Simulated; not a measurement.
{"formula": "Ge4SeS3", "space_group": "P-1", "property": "a dopant's or impurity's charge states, levels and formation energy", "of": {"defect": "Ga on Ge's site", "site": ["Ge", "2i", 0.3783, 0.2491, 0.8775]}, "series": ["Guests on Ge's site in Ge4SeS3 (P-1)", "Ga on Ge's site in different crystals"], "results": {"r²SCAN+rVV10": {"method": {"name": "r²SCAN+rVV10 supercell at one k-point, searched from several starting structures in PBEsol, corrected for its size, and set against HSE06's band edges, with the energies of the states that are stable or nearly so from a larger supercell of 144 atoms at four k-points", "program": "VASP 6.6.1 for the supercells and the alignment of the band edges, and our DFT code for the host's permittivities, gap in HSE06 and competing phases, with our own scripts for the search, the relaxations and the size correction", "known_error": "As it's run here, 23 levels of single acceptors were 0.20 eV from measured ones on average, or 48% of their mean depth, and mostly too deep. It gave no value for 1 more, which may be the harder ones. The tests of the method as it's run here weren't blind: the calculation, and our rules for which values count, were refined after results on those cases had been seen, though nothing was fitted to them. With earlier builds and no larger supercell, a blind test missed our pass mark on 15 acceptors, whose depths were 0.20 eV from measured ones on average (75% of the mean depth), and mostly too large. Formation energies were checked only for 8 interstitial 3d metals in Si, and were 0.43 eV (16%) from measured ones on average, and mostly too low.", "formation_energies": "They are VASP's, all raised by 0.01 eV, which is our DFT code's difference from it on single points at a charge of −1, each with its own elements. That is because VASP's PAW files here are lighter."}, "values": {"host_band_gap_in_HSE06_eV": 1.62, "stable_charges": [1, 0, -1], "transition_levels": [{"charges": "+1/0", "above_valence_band_eV": 0.27, "below_conduction_band_eV": 1.35}, {"charges": "0/-1", "above_valence_band_eV": 0.54, "below_conduction_band_eV": 1.08}], "formation_energy_with_fermi_level_at_valence_band_top_eV": {"+1": 0.88, "0": 1.15, "-1": 1.69}, "formation_energy_with_fermi_level_in_mid_gap_eV": 0.88, "growth_for_these_energies": {"favours_the_defect": "most", "chemical_potentials_from_elements_at_0_K_eV": {"Ga": -1.14, "Ge": 0.0}, "in_equilibrium_with": ["the phases into which the crystal would decompose, in its place", "elemental Ge", "solid GeS₂ from the Materials Project", "solid Ga₂S₃ from the Materials Project"]}, "unpaired_electrons": {"+1": 0, "0": 1, "-1": 0}}, "bader_charges": {"method": "Bader's partition of r²SCAN+rVV10's density in our DFT code, on VASP's structures and spins, in units of e. They are usually much smaller than formal charges.", "by_the_cell's_charge": {"+1": {"guest": 1.1, "atom_that_it_replaces": 0.86, "nearest_neighbours": [{"element": "S", "count": 3, "mean_charge": -0.85, "in_the_perfect_crystal": -0.86}]}, "0": {"guest": 0.88, "atom_that_it_replaces": 0.86, "nearest_neighbours": [{"element": "S", "count": 3, "mean_charge": -0.88, "in_the_perfect_crystal": -0.86}]}, "−1": {"guest": 0.63, "atom_that_it_replaces": 0.86, "nearest_neighbours": [{"element": "Ge", "count": 2, "mean_charge": 0.81, "in_the_perfect_crystal": 0.83}, {"element": "S", "count": 3, "mean_charge": -0.91, "in_the_perfect_crystal": -0.86}]}}}, "second_code": {"method": "Our DFT code repeated the stable states in r²SCAN+rVV10 as single points on VASP's structures and spins, with its own PAW files and its own energies of the elements. It then searched each for a lower electronic state, with the spin free and the atoms held. The structures, the band edges, any change in a larger supercell and any hydrogen-like estimate are taken from the first calculation, so those aren't checked.", "levels_above_valence_band": {"(+1/0)": {"VASP_eV": 0.27, "dft_eV": 0.28, "difference_as_percent_of_the_gap": 0.6}, "(0/−1)": {"VASP_eV": 0.54, "dft_eV": 0.55, "difference_as_percent_of_the_gap": 1.0}}, "formation_energy_from_the_elements_in_mid_gap": {"VASP_eV": -0.27, "dft_eV": -0.26, "difference_as_percent": 4.0}, "search_by_charge": {"+1": "It found no state more than 0.05 eV lower.", "0": "It found no state more than 0.05 eV lower.", "−1": "It found no state more than 0.05 eV lower."}}}, "HSE06": {"method": {"name": "HSE06 supercell at one k-point, with the atoms relaxed from where r²SCAN+rVV10 left them after a search in PBEsol, and corrected for its size, with r²SCAN+rVV10's changes of energy in a larger supercell of 144 atoms at four k-points", "program": "Our DFT code, after the semilocal runs in VASP 6.6.1, with our own scripts for the search, the relaxations and the size correction", "known_error": "As it's run here, 22 levels of single acceptors were 0.12 eV from measured ones on average, or 29% of their mean depth. It gave no value for 2 more, which may be the harder ones. The tests of the method as it's run here weren't blind: the calculation, and our rules for which values count, were refined after results on those cases had been seen, though nothing was fitted to them."}, "values": {"host_band_gap_eV": 1.64, "stable_charges": [1, 0, -1], "transition_levels": [{"charges": "+1/0", "above_valence_band_eV": 0.35, "below_conduction_band_eV": 1.29}, {"charges": "0/-1", "above_valence_band_eV": 0.56, "below_conduction_band_eV": 1.08}], "capture_of_a_carrier": {"check_of_the_relaxation_energy": {"method": "r²SCAN+rVV10 in VASP, on its own structures, corrected for each cell's size", "in_the_first_supercell_at_one_k_point_eV": 0.3, "in_144_atoms_with_four_k_points_eV": 0.38}, "charge_before": 0, "captures": "electron", "zero_phonon_line_eV": 1.08, "relaxation_energy_eV": 0.47, "mean_phonon_energy_meV": 27, "huang_rhys_factor": 17.4, "classical_barrier_to_nonradiative_capture_eV": 0.2, "emission_peak_if_radiative_eV": 0.61, "emission_width_at_300_K_eV": 0.38}}}, "DD-RSH-CAM": {"method": {"name": "DD-RSH-CAM supercell at one k-point, with the atoms relaxed from where r²SCAN+rVV10 left them after a search in PBEsol, and corrected for its size, with r²SCAN+rVV10's changes of energy in a larger supercell of 144 atoms at four k-points", "program": "Our DFT code, after the semilocal runs in VASP 6.6.1, with our own scripts for the search, the relaxations and the size correction", "known_error": "As it's run here, 20 levels of single acceptors were 0.53 eV from measured ones on average, or 122% of their mean depth, and mostly too deep. We count that as a miss. It gave no value for 4 more, which may be the harder ones. The tests of the method as it's run here weren't blind: the calculation, and our rules for which values count, were refined after results on those cases had been seen, though nothing was fitted to them."}, "values": {"host_band_gap_eV": 1.57, "stable_charges": [1, 0, -1], "transition_levels": [{"charges": "+1/0", "above_valence_band_eV": 0.37, "below_conduction_band_eV": 1.2}, {"charges": "0/-1", "above_valence_band_eV": 0.57, "below_conduction_band_eV": 1.0}], "capture_of_a_carrier": {"check_of_the_relaxation_energy": {"method": "r²SCAN+rVV10 in VASP, on its own structures, corrected for each cell's size", "in_the_first_supercell_at_one_k_point_eV": 0.3, "in_144_atoms_with_four_k_points_eV": 0.38}, "charge_before": 0, "captures": "electron", "zero_phonon_line_eV": 1.0, "relaxation_energy_eV": 0.39, "mean_phonon_energy_meV": 26, "huang_rhys_factor": 14.8, "classical_barrier_to_nonradiative_capture_eV": 0.24, "emission_peak_if_radiative_eV": 0.61, "emission_width_at_300_K_eV": 0.35}}}}, "formation_energy_from_the_elements_in_mid_gap": {"about": "The guest comes from its element at 0 K, and any atom that it replaces returns to its own, so no compound limits their chemical potentials. The Fermi level is in the middle of HSE06's gap, and each method has its own lowest charge there. The elements have r²SCAN's structures and magnetic orders in each method, but for weak moments and moves worth under 0.05 eV, and any change that r²SCAN found in a larger supercell is added in each. Unless it's noted otherwise, the r²SCAN and rev-vdW-DF2 values are VASP's, shifted by our DFT code's difference from it on single points in r²SCAN. The HSE06 value comes from the same code and supercells as its levels, with no dispersion forces. The rev-vdW-DF2 value comes from single points in VASP on r²SCAN's structures and spins, at each charge within 0.5 eV of the lowest in r²SCAN. HSE06's and rev-vdW-DF2's formation energies haven't been checked against measurements.", "r²SCAN+rVV10": {"program": "VASP, shifted towards our DFT code", "charge": -1, "energy_eV": -0.26}, "HSE06": {"program": "our DFT code", "charge": -1, "energy_eV": -0.25, "by_charge_with_fermi_level_at_valence_band_top_eV": {"+1": -0.33, "0": 0.01, "−1": 0.57}}, "rev-vdW-DF2": {"program": "VASP, shifted towards our DFT code", "charge": -1, "energy_eV": -0.13}, "agreement": {"on_the_sign": "they agree", "spread_eV": 0.13, "spread_as_percent_of_the_mean_size": 61}}, "explaining_quantities": {"about": "These are for the first supercell, and the charges that came out stable, except those whose energy is only an estimate. Each functional relaxes from the last one's structure, and stops once it's predicted to gain under 8 meV more (16 in r²SCAN, after its first step), so distances may be a few hundredths of an Å off its own minimum, or still the last one's. One k-point can split bonds that should be equal, by as much as 6% for a soft centre in a narrow gap, and so a splitting of that size doesn't show a real distortion. A guest's move off its site may be false too. Orbitals are Kohn–Sham ones at the supercell's one k-point, which misses the band edges, and count from that functional's own valence-band top with no correction for the cell's charge, so they aren't transition levels. The nearest atoms needn't all be bonded.", "host_band_edges_on_r²SCAN+rVV10's_structure_with_the_mean_potentials_aligned": {"r²SCAN+rVV10": {"valence_band_top_eV": 0.0, "conduction_band_bottom_eV": 1.24}, "HSE06": {"valence_band_top_eV": -0.19, "conduction_band_bottom_eV": 1.43}}, "host_static_permittivity_in_r²SCAN_principal_values": [16.8, 17.2, 20.9], "r²SCAN+rVV10": {"moments_and_shares": "within VASP's atomic spheres", "nearest_atoms_of_the_replaced_atom_Å": {"S": [2.44, 2.44, 2.45]}, "by_charge": {"+1": {"nearest_atoms_Å": {"S": [2.31, 2.31, 2.35]}, "guest_off_its_site_Å": 0.27, "largest_move_of_a_host_atom_Å": 0.26, "the_cell's_moment_μB": 0, "highest_filled_orbital": {"eV": -0.25, "percent_on_the_guest": 1}, "lowest_empty_orbital": {"percent_on_the_guest": 29}}, "0": {"no_atom_moved_in_this_functional": true, "nearest_atoms_Å": {"S": [2.42, 2.43, 2.46]}, "guest_off_its_site_Å": 0.13, "largest_move_of_a_host_atom_Å": 0.13, "the_cell's_moment_μB": 1, "moment_on_the_guest_μB": 0.23, "highest_filled_orbital": {"eV": 0.01, "percent_on_the_guest": 19}, "lowest_empty_orbital": {"eV": 0.51, "percent_on_the_guest": 31}}, "-1": {"no_atom_moved_in_this_functional": true, "nearest_atoms_Å": {"S": [2.58, 2.58, 2.6], "Ge": [3.1, 3.11]}, "guest_off_its_site_Å": 0.21, "largest_move_of_a_host_atom_Å": 0.1, "the_cell's_moment_μB": 0, "highest_filled_orbital": {"eV": 0.1, "percent_on_the_guest": 23}, "lowest_empty_orbital": {"eV": 1.39, "percent_on_the_guest": 1}}}}, "HSE06": {"moments_and_shares": "Hirshfeld's and Voronoi's, in our DFT code", "nearest_atoms_of_the_replaced_atom_Å": {"S": [2.44, 2.44, 2.44]}, "by_charge": {"+1": {"nearest_atoms_Å": {"S": [2.28, 2.29, 2.32]}, "guest_off_its_site_Å": 0.35, "largest_move_of_a_host_atom_Å": 0.28, "the_cell's_moment_μB": 0, "highest_filled_orbital": {"eV": -0.25, "percent_on_the_guest": 0}, "lowest_empty_orbital": {"eV": 0.9, "percent_on_the_guest": 30}}, "0": {"nearest_atoms_Å": {"S": [2.4, 2.4, 2.42]}, "guest_off_its_site_Å": 0.12, "largest_move_of_a_host_atom_Å": 0.1, "the_cell's_moment_μB": 1, "moment_on_the_guest_μB": 0.37, "highest_filled_orbital": {"eV": 0.08, "percent_on_the_guest": 22}, "lowest_empty_orbital": {"eV": 1.04, "percent_on_the_guest": 31}}, "-1": {"nearest_atoms_Å": {"S": [2.6, 2.6, 2.61], "Ge": [3.11, 3.14]}, "guest_off_its_site_Å": 0.22, "largest_move_of_a_host_atom_Å": 0.09, "the_cell's_moment_μB": 0, "highest_filled_orbital": {"eV": 0.12, "percent_on_the_guest": 21}, "lowest_empty_orbital": {"eV": 1.79, "percent_on_the_guest": 1}}}}, "DD-RSH-CAM": {"moments_and_shares": "Hirshfeld's and Voronoi's, in our DFT code", "nearest_atoms_of_the_replaced_atom_Å": {"S": [2.44, 2.44, 2.45]}, "by_charge": {"+1": {"nearest_atoms_Å": {"S": [2.31, 2.31, 2.34]}, "guest_off_its_site_Å": 0.3, "largest_move_of_a_host_atom_Å": 0.27, "the_cell's_moment_μB": 0, "highest_filled_orbital": {"eV": -0.24, "percent_on_the_guest": 0}, "lowest_empty_orbital": {"eV": 0.89, "percent_on_the_guest": 28}}, "0": {"nearest_atoms_Å": {"S": [2.41, 2.41, 2.44]}, "guest_off_its_site_Å": 0.11, "largest_move_of_a_host_atom_Å": 0.1, "the_cell's_moment_μB": 1, "moment_on_the_guest_μB": 0.34, "highest_filled_orbital": {"eV": 0.1, "percent_on_the_guest": 22}, "lowest_empty_orbital": {"eV": 0.99, "percent_on_the_guest": 29}}, "-1": {"nearest_atoms_Å": {"S": [2.59, 2.6, 2.61], "Ge": [3.1, 3.12]}, "guest_off_its_site_Å": 0.22, "largest_move_of_a_host_atom_Å": 0.09, "the_cell's_moment_μB": 0, "highest_filled_orbital": {"eV": 0.14, "percent_on_the_guest": 21}, "lowest_empty_orbital": {"eV": 1.74, "percent_on_the_guest": 1}}}}}, "structure": {"host": {"relaxed_in": "r²SCAN+rVV10", "relaxed_by": "our DFT code", "cell": {"a": 5.773, "b": 5.773, "c": 11.269, "alpha": 101.96, "beta": 101.63, "gamma": 101.46}, "sites": [["Ge", "2i", 0.1141, 0.2519, 0.1172], ["Ge", "2i", 0.2436, 0.6238, 0.6297], ["Ge", "2i", 0.2426, 0.8629, 0.371], ["Ge", "2i", 0.3783, 0.2491, 0.8775], ["Se", "2i", 0.299, 0.2985, 0.3499], ["S", "2i", 0.1939, 0.2135, 0.657], ["S", "2i", 0.2077, 0.6946, 0.1495], ["S", "2i", 0.2966, 0.8087, 0.8512]], "starting_structure": "an ordered model of a disordered alloy, made by putting other elements into a structure from the Materials Project or the Crystallography Open Database and relaxing it with the learned potential PET-OMat"}, "defect_in_r²SCAN+rVV10": {"supercell_vectors_Å": [[2.353, -11.303, 0.0], [-11.546, -0.059, -0.001], [-3.515, 2.827, -10.665]], "the_16_nearest_atoms_from_the_guest_by_charge_Å": {"+1": [["S", 2.21, 0.63, -0.21], ["S", -0.06, -2.3, -0.22], ["S", -0.78, 0.66, -2.11], ["S", 1.24, -0.99, 2.88], ["Ge", -2.21, -0.39, 2.42], ["Ge", -0.02, 2.28, 2.51], ["Ge", -2.45, -2.66, 0.08], ["S", -1.32, 3.45, -0.27], ["S", -3.65, 0.62, -0.33], ["Ge", 2.11, 3.06, 0.08], ["Ge", 2.63, 0.26, -2.64], ["Ge", 0.34, -2.66, -2.66], ["Ge", -3.1, 0.24, -2.65], ["Ge", -0.9, 3.03, -2.6], ["S", -2.38, 1.96, 2.89], ["Ge", 3.36, -2.65, 0.09]], "0": [["S", 2.35, 0.49, -0.33], ["S", 0.06, -2.41, -0.32], ["S", -0.63, 0.49, -2.33], ["Ge", -2.12, -0.58, 2.36], ["Ge", 0.13, 2.15, 2.42], ["S", 1.3, -1.1, 2.8], ["S", -1.15, 3.31, -0.37], ["S", -3.49, 0.46, -0.41], ["Ge", -2.31, -2.8, -0.02], ["Ge", 2.26, 2.89, -0.02], ["Ge", 2.76, 0.15, -2.71], ["Ge", 0.42, -2.78, -2.7], ["S", -2.24, 1.8, 2.79], ["Ge", -0.75, 2.86, -2.73], ["Ge", -2.96, 0.1, -2.76], ["Ge", 3.45, -2.76, -0.03]], "-1": [["S", 0.19, -2.54, -0.43], ["S", 2.52, 0.35, -0.43], ["S", -0.49, 0.36, -2.53], ["Ge", 0.31, 2.03, 2.33], ["Ge", -2.01, -0.75, 2.25], ["S", 1.4, -1.2, 2.71], ["S", -3.32, 0.31, -0.46], ["S", -0.99, 3.19, -0.47], ["Ge", -2.14, -2.95, -0.14], ["Ge", 2.44, 2.72, -0.14], ["S", -2.07, 1.65, 2.67], ["Ge", -0.62, 2.72, -2.85], ["Ge", -2.82, -0.01, -2.85], ["Ge", 2.92, 0.04, -2.78], ["Ge", 0.54, -2.89, -2.77], ["Ge", -3.36, 2.73, -0.12]]}}}, "notes": {"on all the methods": ["Charges from +1 to −1 were calculated, in a supercell of 64 atoms whose images lie 11.5 Å apart. There, at one mean-value k-point, away from Γ, VASP relaxed 57 defect structures with PBEsol, and then, with r²SCAN+rVV10, the best at each charge that the defect held. A relaxation stops, often at its first step in the second functional, once it is predicted to gain under 4 meV more in the first or 8 meV in the second (16 after its first step), and that gain is counted. One that runs out of steps may have up to 50 meV left. The size correction (after Kumagai and Oba) uses a static permittivity of 17 to 21 by axis. Of the structures in PBEsol, 20 began from random distortions on the reported site, at charges of +1, 0 and −1. Where PBEsol left other forms near the best there, the lowest few were relaxed in r²SCAN+rVV10 too. Last, two in PBEsol began from the best structure of a nearby charge. That stage found no clearly lower state that is counted. Since the first supercell's size can decide between close structures, two more of them, at a charge of +1, were relaxed in r²SCAN+rVV10 in a larger one too. No clearly lower state came of that. Each of three sites of Ge had its own search through the charges. The numbers here are for the site Ge4, on which the defect costs least in r²SCAN+rVV10, to within 0.05 eV, at a charge of 0. Of the four sites that Ge has, only three were calculated.", "The levels on the other sites are only for information, and are from r²SCAN+rVV10's energies in the first supercell, counted from HSE06's valence-band top. On Ge1 it costs 0.01 eV more in mid-gap, and has (+1/0) at 0.30 eV; (0/−1) at 0.55 eV. On Ge3 it costs 0.09 eV more in mid-gap, and has (+1/0) at 0.41 eV; (0/−1) at 0.61 eV.", "Only the nearest neighbours are listed, so longer bonds may be left out.", "An element's sites are numbered in the order in which the structure lists them.", "Every value leaves out spin–orbit coupling, which in r²SCAN+rVV10 hardly changes the host's gap.", "The host was relaxed with its symmetry kept. On a coarser k-mesh that both codes took, VASP's gap with the supercell's PAW files differs from our DFT code's in HSE06 by +0.005 eV (+0.3%), and in DD-RSH-CAM by +0.045 eV (+2.9%). The conduction-band bottom is set by our DFT code's gap, so depths below it from VASP's cells would change by as much against VASP's own.", "DD-RSH-CAM's share of exact exchange comes from the electronic permittivity in r²SCAN, and wasn't made self-consistent. Fitted to the screening in the random-phase approximation on r²SCAN's bands, its inverse range is 1.26 Å⁻¹.", "The search can still miss a lower structure. In 91 settled defects of a random sample, twelve further random starting structures at each charge that they held lowered the least energy at some Fermi level by over 0.1 eV in 11, in r²SCAN's first supercell. The median of those falls was 0.4 eV (17% of the gap), and the largest 1.9 eV. Counting unstable charges too, 27 of 424 states fell by over 0.1 eV. This record's values include no such further random structures.", "To scale any error here, 0.1 eV is 6.2% of this crystal's gap in HSE06. The tests and other runs of ours that the methods' notes cite mostly used earlier builds of the programs."], "on r²SCAN+rVV10": ["Aligned by the mean electrostatic potential, HSE06's valence-band top lies 0.19 eV below r²SCAN+rVV10's, and its conduction-band bottom 0.19 eV above r²SCAN+rVV10's, whose gap is 1.24 eV with the supercell's settings. Unless it is said below, a deep level stays put while those edges move, so its depth changes by that edge's shift.", "With r²SCAN+rVV10, VASP also relaxed the states that are stable or nearly so in a larger supercell, of 144 atoms whose images lie 15.3 Å apart, and corrected them likewise. That changed their energies by +0.04 eV at +1, +0.01 eV at 0, +0.02 eV at 0 with the hole trapped and −0.01 eV at −1. In that cell they and the perfect crystal were last relaxed with four k-points in place of one, which by itself changed their energies by up to 0.04 eV, except that a state with a trapped or a widely spread carrier kept one, and takes that change from a state without it. The results include those changes, while the structures and the relaxation that follows a capture are the first cell's. Any other charge takes the change of the nearest one that was repeated without a trapped carrier. Counting from the valence-band top, the first cell alone gave (+1/0) at 0.29 eV; (0/−1) at 0.57 eV.", "At a charge of −1, it has 3 S at 2.59 Å and 2 Ge at 3.11 Å, where Ge had 3 S at 2.44 Å. At a charge of 0, with one unpaired electron and 34% of the atoms' spin on one Ga, it has 3 S at 2.42 to 2.46 Å, where Ge had 3 S at 2.44 Å. At a charge of +1, it has 3 S at 2.31 to 2.35 Å, where Ge had 3 S at 2.44 Å, and lies 0.3 Å off the site.", "These energies put the crystal 27 meV per atom above its competing phases of other formulas, which is within the functional's error, so it is taken as level with them, which narrows the chemical potentials' range or fixes them.", "The atoms then move, by 2.9 amu^½ Å in mass-weighted distance, and give 0.30 eV to phonons, so the emission peaks at 0.78 eV. Of that relaxation, 0.07 eV is the correction for the cell's size, mostly for the ions' polarisation beyond it. The motion and its forces are only those within the cell. By the forces that set off that motion, the phonons' mean energy is 27 meV, and so the Huang–Rhys factor is 11. That makes the band 0.21 eV wide at half its height in the cold, and 0.31 eV at 300 K. The two states' parabolas cross 0.50 eV up, which is the classical barrier to capture without light. Any error in HSE06's gap passes into these energies. Stiff modes rule the phonons' mean energy, so the Huang–Rhys factor is a lower bound. In our tests of an earlier version of this method in GaN, emission peaks were 0.15 to 0.9 eV too low, or 4 to 26% of its gap.", "The chemical potentials rest on energies at 0 K in r²SCAN+rVV10, by our DFT code, of the elements, the host and any competing phases, each relaxed within its symmetry and searched for lower magnetic states in small cells. Those phases were picked from lists of known and predicted crystals by earlier calculations and learned potentials' estimates, so one may have been missed. Unmeasured cells that seem to be only the host with a little of the guest weren't counted."], "on HSE06": ["Our DFT code then relaxed the perfect cell and four of the defect's structures in HSE06, on the same lattice but without dispersion forces. The perfect cell's atoms moved by up to 0.02 Å, which gained 0.02 eV, and the defect's structures were given the same moves beforehand. The valence-band top and the gap of 1.64 eV are HSE06's by our DFT code for the crystal's own cell, whose atoms were relaxed likewise, but on a k-mesh and with its symmetry kept. That widened the gap by 0.02 eV.", "At each structure's end our DFT code searched for a lower electronic state, with the net spin free. The atoms were held in that search, so it can miss a state that is lower only once they have moved. For the states that count it found none more than 0.03 eV lower.", "With r²SCAN+rVV10, VASP also relaxed the states that are stable or nearly so in a larger supercell, of 144 atoms whose images lie 15.3 Å apart, and corrected them likewise. That changed their energies by +0.04 eV at +1, +0.01 eV at 0 and −0.01 eV at −1. In that cell they and the perfect crystal were last relaxed with four k-points in place of one, which by itself changed their energies by up to 0.04 eV, except that a state with a trapped or a widely spread carrier kept one, and takes that change from a state without it. HSE06 wasn't run in that cell, and its energies at those charges are given the same changes. Any other charge takes the change of the nearest one that was repeated without a trapped carrier. Where its own hole is spread and not trapped, that state takes the change of the one without it.", "Counting from the valence-band top, the study from r²SCAN+rVV10's energies, in HSE06's gap of 1.62 eV on r²SCAN's structure, has (+1/0) at 0.27 eV; (0/−1) at 0.54 eV.", "At a charge of −1, it has 3 S at 2.60 Å and 2 Ge at 3.12 Å, where Ge had 3 S at 2.43 Å. At a charge of 0, with one unpaired electron and 36% of the atoms' spin on one Ga, it has 3 S at 2.41 Å, where Ge had 3 S at 2.43 Å. At a charge of +1, it has 3 S at 2.28 to 2.32 Å, where Ge had 3 S at 2.43 Å, and lies 0.3 Å off the site.", "The defect's own relaxation in HSE06 gained 0.03 eV at +1, 0.02 eV at 0 and 0.01 eV at −1.", "The atoms then move, by 3.3 amu^½ Å in mass-weighted distance, and give 0.47 eV to phonons, so the emission peaks at 0.61 eV. Of that relaxation, 0.07 eV is the correction for the cell's size, mostly for the ions' polarisation beyond it. The motion and its forces are only those within the cell. By the forces that set off that motion, the phonons' mean energy is 27 meV, and so the Huang–Rhys factor is 17. That makes the band 0.26 eV wide at half its height in the cold, and 0.38 eV at 300 K. The two states' parabolas cross 0.20 eV up, which is the classical barrier to capture without light. Any error in HSE06's gap passes into these energies. Stiff modes rule the phonons' mean energy, so the Huang–Rhys factor is a lower bound. This hybrid's light, as it's calculated here, wasn't checked against measurement.", "The charge 0 is stable by only 0.11 eV, which is within this method's error, so it may not be stable at all."], "on DD-RSH-CAM": ["Our DFT code then relaxed the perfect cell and four of the defect's structures in DD-RSH-CAM, on the same lattice but without dispersion forces. The perfect cell's atoms moved by up to 0.01 Å, which gained 0.01 eV, and the defect's structures were given the same moves beforehand. The valence-band top and the gap of 1.57 eV are DD-RSH-CAM's by our DFT code for the crystal's own cell, whose atoms were relaxed likewise, but on a k-mesh and with its symmetry kept. That widened the gap by 0.01 eV. DD-RSH-CAM's share of exact exchange falls from 100% at short range to 9% at long range, which is the inverse of the crystal's electronic permittivity, and is half way between at 0.4 Å.", "At each structure's end our DFT code searched for a lower electronic state, with the net spin free. The atoms were held in that search, so it can miss a state that is lower only once they have moved. For the states that count it found none more than 0.03 eV lower.", "With r²SCAN+rVV10, VASP also relaxed the states that are stable or nearly so in a larger supercell, of 144 atoms whose images lie 15.3 Å apart, and corrected them likewise. That changed their energies by +0.04 eV at +1, +0.01 eV at 0 and −0.01 eV at −1. In that cell they and the perfect crystal were last relaxed with four k-points in place of one, which by itself changed their energies by up to 0.04 eV, except that a state with a trapped or a widely spread carrier kept one, and takes that change from a state without it. DD-RSH-CAM wasn't run in that cell, and its energies at those charges are given the same changes. Any other charge takes the change of the nearest one that was repeated without a trapped carrier. Where its own hole is spread and not trapped, that state takes the change of the one without it.", "As the Fermi level rises through the gap, the defect's charge goes from +1 to 0, then −1. (+1/0) lies 0.37 eV above the valence-band top and 1.20 eV below the conduction-band bottom. (0/−1) lies 0.57 eV above the valence-band top and 1.00 eV below the conduction-band bottom.", "Counting from the valence-band top, the study from r²SCAN+rVV10's energies, in HSE06's gap of 1.6 eV, has (+1/0) at 0.27 eV; (0/−1) at 0.54 eV.", "At a charge of −1, it has 3 S at 2.60 Å and 2 Ge at 3.11 Å, where Ge had 3 S at 2.44 Å. At a charge of 0, with one unpaired electron and 33% of the atoms' spin on one Ga, it has 3 S at 2.42 Å, where Ge had 3 S at 2.44 Å. At a charge of +1, it has 3 S at 2.31 to 2.34 Å, where Ge had 3 S at 2.44 Å, and lies 0.3 Å off the site.", "The defect's own relaxation in DD-RSH-CAM gained 0.01 eV at +1, 0.01 eV at 0 and 0.01 eV at −1.", "At a charge of 0 the defect can capture an electron from the conduction-band bottom, which frees 1.00 eV. The atoms then move, by 3.1 amu^½ Å in mass-weighted distance, and give 0.39 eV to phonons, so the emission peaks at 0.61 eV. Of that relaxation, 0.07 eV is the correction for the cell's size, mostly for the ions' polarisation beyond it. The motion and its forces are only those within the cell. By the forces that set off that motion, the phonons' mean energy is 26 meV, and so the Huang–Rhys factor is 15. That makes the band 0.24 eV wide at half its height in the cold, and 0.35 eV at 300 K. The two states' parabolas cross 0.24 eV up, which is the classical barrier to capture without light. Any error in DD-RSH-CAM's gap passes into these energies. Stiff modes rule the phonons' mean energy, so the Huang–Rhys factor is a lower bound. This hybrid's light, as it's calculated here, wasn't checked against measurement.", "The charge 0 is stable by only 0.10 eV, which is within this method's error, so it may not be stable at all."]}, "run_times": ["HSE06 single point, with a search for lower states, in our DFT code, 2 runs (64 atoms): 179 to 229 s each on 8 vCPUs (AMD EPYC, Intel Xeon).", "HSE06 relaxation, with a search for lower states, in our DFT code, 5 runs (64 atoms): 161 to 1,096 s each on 8 vCPUs (AMD EPYC, Intel Xeon).", "HSE06 band edges of the host in our DFT code, 2 runs (16 atoms): 18 to 26 s each on 16 vCPUs (AMD EPYC).", "HSE06 relaxation of the host's own cell in our DFT code (16 atoms): 64 s on 8 vCPUs (Intel Xeon).", "DD-RSH-CAM single point, with a search for lower states, in our DFT code, 2 runs (64 atoms): 147 to 254 s each on 8 vCPUs (AMD EPYC, Intel Xeon).", "DD-RSH-CAM relaxation, with a search for lower states, in our DFT code, 5 runs (64 atoms): 337 to 851 s each on 8 vCPUs (AMD EPYC, Intel Xeon).", "DD-RSH-CAM band edges of the host in our DFT code, 2 runs (16 atoms): 22 to 32 s each on 16 vCPUs (AMD EPYC).", "DD-RSH-CAM relaxation of the host's own cell in our DFT code (16 atoms): 215 s on 8 vCPUs (Intel Xeon).", "HSE06 single point of a reference in our DFT code, 2 runs (2 to 4 atoms): 16 to 23 s each on 8 vCPUs (AMD EPYC).", "r²SCAN+rVV10 single point, with a search for lower states, in our DFT code, 4 runs (64 atoms): 50 to 223 s each on 8 vCPUs (AMD EPYC, Intel Xeon).", "r²SCAN+rVV10 single point of a reference in our DFT code, 2 runs (2 to 4 atoms): 3 to 4 s each on 8 vCPUs (AMD EPYC)."]}